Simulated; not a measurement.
{"formula": "Ho2Te3", "space_group": "Fddd", "property": "band gap under pressure", "method": {"name": "r²SCAN+rVV10, from cells of slightly less and more volume with the shape and atoms relaxed, at 0 K", "program": "our DFT code", "known_error": "In our tests of r²SCAN on nine mostly stiff crystals without moments, the gap's dE/d ln V was on average 1.0 eV from the measured one and its dE/dP 7 meV per GPa, though a soft crystal's error per GPa can be many times that; none of those tests used our PAW files with 4f in the core."}, "notes": ["With 4f held in the core, the band edges are those of the other electrons, and the real crystal may have a 4f level between them.", "The slopes leave out spin–orbit coupling, which can change them.", "The remaining notes are on the crystal's structure and ground state.", "Ho is calculated as trivalent, with its 4f electrons held in the core, so their moment and levels are left out. Its PAW file is pslibrary's, regenerated with an added f projector that was set by agreement with VASP.", "Without spin–orbit coupling, a narrow gap in r²SCAN+rVV10 of a compound of Sb, Te, Hg or Tl can be too wide as well as too narrow.", "With spin–orbit coupling a gap in r²SCAN+rVV10 is usually too narrow, so it needn't be nearer the real one than the gap without.", "The ground state's values with spin–orbit coupling are our DFT code's without it, plus the changes that VASP finds in r²SCAN, since our DFT code can't add it with our PAW files that hold 4f electrons in the core."], "caution": "The crystal's structure or ground state is in some doubt; see the notes after the results.", "values": {"gap_slope_with_pressure_meV_per_GPa": null, "gap_slope_with_log_volume_eV": null, "least_direct_gap_slope_with_log_volume_eV": 4.95, "hydrostatic_bulk_modulus_GPa": 37.0}, "structure": {"origin_choice": 2, "cell": {"a": 8.617, "b": 12.164, "c": 25.81}, "sites": [["Ho", "16g", 0.125, 0.125, 0.0421], ["Ho", "16g", 0.125, 0.125, 0.3754], ["Te", "16e", 0.3778, 0.125, 0.125], ["Te", "32h", 0.1245, 0.3758, 0.2082]], "relaxed_in": "r²SCAN+rVV10", "starting_structure": "a calculated one from the Materials Project"}, "ground_state": {"method": "r²SCAN+rVV10", "program": "our DFT code", "energy_above_hull_meV_per_atom": 0, "band_gap_eV": 0.78, "band_gap_with_spin_orbit_eV": 0.47, "magnetic_order_without_4f_moments": "none"}, "notes_on_the_results": {"notes": ["With 2% less and more volume (steps of 0.02 in ln V), and the shape and atoms relaxed, the pressure changes by +0.77 and −0.71 GPa, which is a bulk modulus of 37.0 GPa. Each 1% of volume changes a by 0.40%, b by 0.30% and c by 0.30%.", "The r²SCAN+rVV10 gap changes by −102 meV when squeezed and by +91 meV when stretched. Those make no single slope, as the bottom of the conduction bands moves to another k-point when stretched. The squeezed side alone gives a dE/d ln V of 5.09 eV and the stretched side 4.55, and neither counts as a result.", "The least direct gap changes by −102 meV when squeezed and by +96 meV when stretched, so its dE/d ln V is 4.95 eV and its dE/dP is −133.7 meV per GPa.", "The remaining notes are on the crystal's structure and ground state.", "Learned potentials relaxed some other structures of this formula and put them higher, and DFT didn't calculate them, so one may still be lower.", "The ground state's band edges weren't searched for again with spin–orbit coupling, so its gap with that may be too wide."]}, "run_times": {"this_property": ["Our DFT code, r²SCAN+rVV10 relaxation in a fixed cell, 6 runs (20 atoms, 75 k-points): from 19 s (1 step) to 48 s (4 steps) on 16 vCPUs (AMD EPYC), summing to 3.4 min.", "Our DFT code, r²SCAN+rVV10 single point with band energies, 3 runs (20 atoms, bands at 17 k-points): from 19 s (48 k-points) to 23 s (32 k-points) on 16 vCPUs (Intel Xeon), summing to 65 s.", "Together these used 71 vCPU-minutes."]}}